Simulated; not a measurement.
{"formula": "CaPt2Au3", "space_group": "P6/mmm", "property": "electric field gradients and quadrupole couplings", "method": {"name": "r²SCAN", "program": "dft", "known_error": "These runs use's own PAW data, which differ from the ground state's."}, "notes": ["The gradients are for atoms at rest. Vzz is the tensor's principal value of largest size. A coupling is the size of eQVzz/h, for the isotope's tabulated quadrupole moment Q (Stone, IAEA, INDC(NDS)-0833, 2021).", "Spin–orbit coupling is left out, which can move the gradients at and beside Pt and Au. In our tests it moved some heavy elements' by next to nothing, and Bi's in Bi₂Se₃ by over half.", "We haven't compared a gradient at Pt with measurement, so the known error doesn't cover it."], "caution": "Some of these results are doubtful; see the notes after them.", "values": {"sites": {"Ca": {"Vzz_1e21_V_per_m2": 4.06, "asymmetry": 0.0, "isotope": "43Ca", "quadrupole_coupling_size_MHz": 4.0, "highest_NQR_line_MHz": 0.857}, "Pt": {"Vzz_1e21_V_per_m2": -10.3, "asymmetry": 0.0}, "Au": {"Vzz_1e21_V_per_m2": 25.7, "asymmetry": 0.55, "Vzz_axis": "at right angles to c", "isotope": "197Au", "quadrupole_coupling_size_MHz": 340, "highest_NQR_line_MHz": 179}}}, "structure": {"cell": {"a": 5.472, "c": 4.537}, "sites": [["Ca", "1a", 0, 0, 0], ["Pt", "2c", "1/3", "2/3", 0], ["Au", "3g", 0.5, 0, 0.5]], "relaxed_in": "r²SCAN", "starting_structure": "a calculated one from the Alexandria database"}, "ground_state": {"method": "r²SCAN", "program": "dft", "energy_above_hull_meV_per_atom": 79, "magnetic_order": "none"}, "notes_on_the_results": {"notes": ["By Löwdin's projections in the DFT code, Au's d orbitals hold 9.68 electrons, and dxy + dx²−y² − (dxz + dyz)/2 − dz² is −0.06, with z along the axis of Vzz. These counts move charge from anions to cations, so they compare only between sites with like neighbours, and to about 0.03 electron. A positive imbalance makes Vzz more positive, but uneven p orbitals, which aren't counted, often outweigh it.", "The gradient at Pt is what is left of large parts that cancel.", "The gradient at Au is less sure than the known error says. Those of linear gold(I) were 11 to 38% too small, and those of square-planar gold(III) up to 1.9 mm/s off, most of all where the measured one is near zero.", "At Ca and Pt, a coarser mesh of k-points may change the gradient by up to a quarter, or by 0.04 × 10²¹ V/m² where it is small."]}, "run_times": {"this_property": ["r²SCAN single point with electric field gradients (6 atoms, 4,050 k-points): 90 s on 4 vCPUs (Intel Xeon).", "r²SCAN single point with electric field gradients on a coarser k-mesh as a check (6 atoms, 2,016 k-points): 2.2 min on 4 vCPUs (Intel Xeon).", "r²SCAN single point (6 atoms, 891 k-points): 25 s on 4 vCPUs (Intel Xeon).", "Together these used 16 vCPU-minutes."]}}